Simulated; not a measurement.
{"formula": "BaSr2Ca6", "space_group": "P4_2/mnm", "property": "Bader charges", "method": {"name": "r²SCAN, with Bader's analysis of the density", "program": "our DFT code", "known_error": "In our tests on over 100 crystals, our DFT code's and VASP's mean charges of an element differed by 0.01 e in the median, and by about 0.3 e at most, in perchlorates, where our DFT code's match a calculation with all the electrons."}, "notes": ["A Bader charge is not an oxidation state: in a salt it's usually smaller, and in an alloy it also counts how the atoms share the space.", "Our own script averages the atoms' charges, and gives any maximum of the density on a bond between two like atoms of a non-metal or metalloid to those atoms.", "Electrons between the atoms, as in an electride, count as an atom's unless the density has a maximum there."], "caution": "Some of these results are doubtful; see the notes after them.", "structure": {"cell": {"a": 12.182, "c": 5.867}, "sites": [["Ba", "2a", 0, 0, 0], ["Sr", "4f", 0.3296, 0.3296, 0], ["Ca", "4g", 0.3276, 0.6724, 0], ["Ca", "8i", 0.0014, 0.6588, 0]], "relaxed_in": "r²SCAN", "starting_structure": "a calculated one from the Alexandria database"}, "values": {"mean_charges_e": {"Ba": 0.58, "Sr": 0.8, "Ca": null}, "mean_basin_volumes_Å3": {"Ba": 44.7, "Sr": 34.8, "Ca": 51.3}, "electrons_outside_the_atoms_per_formula_unit": null}, "ground_state": {"method": "r²SCAN", "program": "our DFT code", "energy_above_hull_meV_per_atom": 32, "magnetic_order": "none"}, "notes_on_the_results": {"notes": ["The density has maxima away from the nuclei, whose 0.67 electrons per formula unit belong to no atom.", "Some are so faint that a small change of the density could remove them. Ca has −0.25 e with them and about −0.36 without, so its charge is not settled.", "The basins leave out 3% of the cell, where the density is under 0.001 electrons per bohr³ or belongs to no atom."]}, "run_times": {"this_property": ["Our DFT code, r²SCAN single point with Bader charges (18 atoms, 108 k-points): 23 s on 16 vCPUs (AMD EPYC)."]}}